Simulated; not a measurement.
{"formula": "Mn2ZnAs2", "space_group": "P-3m1", "property": "relaxed structure and ground state", "method": {"name": "optB86b-vdW", "program": "VASP 6.6.1", "in_general": "The crystal is relaxed with density functional theory in VASP, a plane-wave PAW code, using optB86b-vdW, a nonlocal van der Waals functional, with spin. DFT starts from a learned potential's guess (PET-MAD or PET-OMat) where that lies near the starting structure, and from the starting structure too where the guess goes far. A few collinear magnetic orders are tried wherever a moment survives, and the relaxation keeps the starting symmetry unless such an order lowers it. All this is at 0 K, for perfectly ordered crystals, without zero-point energy, spin–orbit coupling or a Hubbard U. VASP gives the energies, forces and stresses, and our own optimiser moves the atoms and the cell, with the stress corrected for the finite cutoff.", "caveats": ["This functional's exchange is a GGA's, which makes a magnetic insulator's gap far too narrow, or closes it. In our test rev-vdW-DF2 gave NiCl₂ 1.0 eV, where HSE06 gave 4.2.", "This follows a structure of 1991, with all the Zn in octahedra. The real crystal may have Zn and Mn mixed."]}, "notes": ["This functional's exchange is a GGA's, which makes a magnetic insulator's gap far too narrow, or closes it. In our test rev-vdW-DF2 gave NiCl₂ 1.0 eV, where HSE06 gave 4.2."], "structure": {"cell": {"a": 3.91, "c": 6.606}, "sites": [["Mn", "2d", "1/3", "2/3", 0.3982], ["Zn", "1a", 0, 0, 0], ["As", "2d", "1/3", "2/3", 0.7662]], "relaxed_in": "optB86b-vdW", "starting_structure": "a calculated one from the Materials Project", "before_relaxation": {"space_group": "P-3m1", "cell": {"a": 3.958, "c": 6.418}, "sites": [["Mn", "2d", "1/3", "2/3", 0.3775], ["Zn", "1a", 0, 0, 0], ["As", "2d", "1/3", "2/3", 0.7563]]}}, "values": {"volume_Å3_per_atom": 17.49, "density_g_per_cm3": 6.17, "formation_energy_eV_per_atom": 0.039, "band_gap_eV": 0.0, "magnetic_order": "antiferromagnetic", "net_spin_moment_μB_per_formula_unit": 0.0, "largest_atomic_spin_moment_μB": 3.15}, "notes_on_the_results": {"notes": ["Relaxed Mn₂ZnAs₂: space group P-3m1, 5 atoms in the primitive cell, 17.49 Å³ per atom, 6.17 g/cm³", "Neighbours: Mn has 4 As (1 at 2.43 and 3 at 2.51 Å) and 3 Mn at 2.63 Å [MnAs₄ tetrahedron, angles 103 to 116°]. Zn has 6 As at 2.74 Å [ZnAs₆ octahedron]. As has 4 Mn (1 at 2.43 and 3 at 2.51 Å) and 3 Zn at 2.74 Å. The shortest Mn–Zn distance is 3.47 Å and Zn–Zn 3.91 Å.", "Formation energy: 0.039 eV per atom, from antiferromagnetic γ-Mn (space group I4/mmm, not its usual form), hcp Zn (space group P6_3/mmc) and grey As (space group R-3m).", "Magnetism: antiferromagnetic, with no net moment. Spins are opposed in all of the Mn–Mn pairs at 2.63 Å. The spins form (001) layers 1.3 to 5.3 Å apart, two up and two down. The moments within atomic spheres, whose radii are about 0.4 of each atom's shortest bond and so grow with it, are Mn ±3.15, Zn ±0.07 μB.", "This is the lowest state found from 22 collinear starts. On one structure close to the final one, rougher runs with fewer k-points give the states these energies in meV per Mn, by the share of Mn–Mn pairs that are opposed: this order (all at 2.63 Å and none at 5.72 Å), −246; all at 2.63 Å and all at 5.72 Å, −240; 2/3 at 2.63 Å and 2/3 at 5.72 Å, −139; 1/3 at 2.63 Å and 1/3 at 5.72 Å, −65; parallel (2.5 μB on Mn), 0. With each relaxed and with the full k-points, this state lies 166 meV per Mn below parallel spins. The list leaves out further states, from −24 up.", "Band gap (optB86b-vdW): none, so it is a metal. The density of states at the Fermi level, averaged over about 0.1 eV, is 0.43 per eV per atom."]}, "run_times": {"this_calculation": ["The learned potential PET-OMat, first guess at the structure, which DFT may not use (5 atoms): 8 s on 4 vCPUs (AMD EPYC).", "VASP, optB86b-vdW single point, 28 runs: from 32 s (5 atoms, 320 k-points, light settings) to 5.8 min (10 atoms, 256 k-points, spin-polarised, light settings) on 16 vCPUs, summing to 54 min.", "VASP, optB86b-vdW single point, 2 runs (20 atoms, spin-polarised): 5.8 min (96 k-points, light settings) and 24 min (216 k-points) on 32 vCPUs (AMD EPYC).", "The learned potential PET-OMat, finite-difference Hessian to precondition DFT's relaxation, 8 runs: from 9 s (5 atoms) to 15 s (20 atoms) on 4 vCPUs (AMD EPYC), summing to 90 s.", "VASP, optB86b-vdW relaxation, 6 runs (spin-polarised): from 4.2 min (5 atoms, 288 k-points, 5 steps) to 17 min (10 atoms, 432 k-points, 4 steps) on 16 vCPUs, summing to 52 min.", "VASP, optB86b-vdW relaxation, 2 runs (20 atoms, 72 k-points, spin-polarised): 25 min (3 steps) and 59 min (11 steps) on 32 vCPUs (AMD EPYC).", "VASP, optB86b-vdW single point with band energies (10 atoms, 432 k-points, bands at 95 k-points, spin-polarised): 10 min on 16 vCPUs (AMD EPYC).", "Together these used 92 vCPU-hours."]}}